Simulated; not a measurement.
{"formula": "CsCdBrCl2", "space_group": "P4/mmm", "property": "band gap", "method": {"name": "HSE06, without phonons or spin–orbit coupling, but for the values that name the coupling", "program": "dft", "known_error": "In our tests on 31 oxides and halides of Zn, Cd, Ga, In, Ge, Sn or Sb, HSE06's gap was nearly always narrower than the measured one, by 0.55 eV on average."}, "structure": {"cell": {"a": 5.237, "c": 5.468}, "sites": [["Cs", "1a", 0, 0, 0], ["Cd", "1d", 0.5, 0.5, 0.5], ["Br", "1c", 0.5, 0.5, 0], ["Cl", "2e", 0, 0.5, 0.5]], "relaxed_in": "r²SCAN+rVV10", "starting_structure": "a calculated one from the Alexandria database"}, "values": {"band_gap_eV": 2.6, "gap_type": "indirect", "valence_top_at": "A", "conduction_bottom_at": "Γ", "least_direct_gap_eV": 3.21, "least_direct_gap_at": "Γ", "band_gap_with_spin_orbit_eV": 2.55}, "ground_state": {"method": "r²SCAN+rVV10", "program": "dft", "energy_above_hull_meV_per_atom": 12, "band_gap_eV": 2.02, "magnetic_order": "none"}, "notes_on_the_results": {"notes": ["The gap with spin–orbit coupling is HSE06's, less the 0.05 eV that the coupling takes from the gap in r²SCAN on this structure."]}, "run_times": {"this_property": ["HSE06 single point with band energies (5 atoms, 54 k-points, bands at 3 k-points): 15 s on 16 vCPUs (Intel Xeon).", "r²SCAN single point, 2 runs (5 atoms): 6 s (54 k-points) and 8 s (250 k-points) on 4 vCPUs (Intel Xeon).", "r²SCAN single point with band energies, 2 runs (5 atoms, 54 k-points): 6 s (bands at 13 k-points) and 8 s (bands at 58 k-points) on 4 vCPUs (Intel Xeon).", "r²SCAN+SOC single point with band energies (5 atoms, 54 k-points, with a search for the band edges over many further k-points): 6 s on 16 vCPUs (Intel Xeon).", "Together these used 7.5 vCPU-minutes.", "Of these, the runs added for a study of the band edges with spin–orbit coupling (methods run: r²SCAN, r²SCAN+SOC) used 3.5 vCPU-minutes.", "A calculation may also rest on runs that weren't added for it."]}}